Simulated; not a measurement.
{"property": "migration barrier, by several methods", "host": "HfSiO4", "host_structure": "zircon-type", "defect": "interstitial La", "charge": 3, "unpaired_electrons": 0, "definition": "The highest point of the lowest path that was found on which the guest can travel without end in at least one direction, counted from the defect's lowest form (a form is a relaxed local minimum), at a fixed charge and spin. As for diffusion in equilibrium, the path needn't pass through that form, though a guest that starts there has to get out of it first. The guest may take a host atom's site while that atom stays beside it (within 3.3 Å for the lowest form, unless the path has a lower one, and about 4.7 Å on the way, or 0.3 Å more in the larger cell). It leaves out the energy to form the defect, and any trapping at others. That path is r²SCAN's, for travel along [0 0 1]. Only this charge was tried. It needn't be the stable one at a given Fermi level.", "in_every_method": "The structures are r²SCAN's, in fixed supercells on the host's r²SCAN lattice, and the other methods' values are at those. A method shares the doubts of those that it builds on. There is no zero-point, thermal or spin–orbit term, and the two functionals have no added dispersion term. The values are for supercells with no spin polarisation, and a state with opposite moments on two parts of the defect can be lower. A charged cell has a uniform background, and no correction, which would nearly cancel in a barrier.", "check_against_measurements": "The only measured barriers of interstitials in oxides were of H, Li and He in TiO₂, SnO₂ and In₂O₃. The methods agreed far better with each other than with those. The search can miss a lower form or path, which no later method would mend, and a measured barrier can include trapping or be along a harder direction.", "methods": [{"method": "r²SCAN", "program": "dft", "how": "Plane-wave PAW DFT, on the host's r²SCAN lattice, with the supercell fixed and all atoms free. Forms were relaxed from many starts and joined by climbing-image elastic bands, in r²SCAN at 420 eV, in 96 sites with one mean-value k-point. The search then went on from its low forms and hops in 324 sites with the Γ point. In all it took 218 relaxations and 127 bands in r²SCAN. r²SCAN's barrier is from single points on the deciding structures, at 520 eV with one mean-value k-point. Those runs were made earlier, and aren't among the times below.", "known_error": "It missed 5 measured barriers in oxides by 0.42 eV on average (at worst 1.16 too low).", "barrier_eV": 1.91}, {"method": "HSE06", "program": "dft", "how": "r²SCAN's value, plus the change from r²SCAN to HSE06 in self-consistent single points, in 96 sites at 520 eV with one mean-value k-point.", "known_error": "It missed 5 measured barriers in oxides by 0.44 eV on average (at worst 1.17 too low).", "barrier_eV": 1.93}, {"method": "RPA+ on r²SCAN's orbitals", "program": "dft", "how": "r²SCAN's value, plus the change from r²SCAN to exact exchange with random-phase correlation and a local short-range correction, evaluated once on r²SCAN's orbitals. That is for the whole cell of 96 sites at 500 eV, without the cores' correlation, at the one k-point (½, ½, 0).", "known_error": "It missed 5 measured barriers in oxides by 0.47 eV on average (at worst 1.16 too low). Another k-point moved its change by up to 0.24 eV in a test with a small gap, and by 0.03 or less in four others.", "barrier_eV": 2.06, "each_run_with_its_scf": ["33.7 minutes on 32 vCPUs, with 27 GiB", "31.8 minutes on 32 vCPUs, with 27 GiB"]}, {"method": "RPA+ on HSE06's orbitals", "program": "dft", "how": "HSE06's value, plus the change from HSE06 to exact exchange with random-phase correlation and a local short-range correction, evaluated once on HSE06's orbitals. That is for the whole cell of 96 sites at 500 eV, without the cores' correlation, at the one k-point (½, ½, 0).", "known_error": "It missed 5 measured barriers in oxides by 0.47 eV on average (at worst 1.16 too low). Other k-points moved its change by up to 0.05 eV in five hops in Si and Ge.", "barrier_eV": 2.05, "each_run_with_its_scf": ["33.8 minutes on 32 vCPUs, with 41 GiB", "43.4 minutes on 32 vCPUs, with 41 GiB"]}, {"method": "CCSD(T) embedded in RPA+", "program": "dft", "how": "The value in RPA+ on HSE06's orbitals, plus the change when coupled cluster with singles, doubles and perturbative triples replaces it for a region around the defect, in the same cell and at the same k-point. It keeps about 8 to 11 virtual natural orbitals for each occupied one, with an MP2 correction for more. The rest of the crystal stays in RPA+.", "known_error": "It missed 5 measured barriers in oxides by 0.46 eV on average (at worst 1.13 too low). A larger region or more virtual orbitals moved it by up to 0.03 eV in five simple closed-shell hops.", "why_null": "It wasn't run, since a region of whole shells, with all the nearest neighbours of the atoms that change, would have over about 48 occupied orbitals, the limit that was set for these machines' memory.", "barrier_eV": null}], "structures": {"about": "r²SCAN's places in the smaller cell, in Å, of the atoms near the change, at the minimum and then at the saddle, where like atoms are paired by nearness. The saddle needn't lie beside the minimum, so the arrows needn't show a single hop, and an atom's periodic image may be nearer to the guest than the place that is shown.", "unit_cell_ang": [[6.582, 0.0, 0.0], [0.0, 6.582, 0.0], [0.0, 0.0, 5.971]], "supercell_ang": [[-6.582, 6.582, 5.971], [6.582, -6.582, 5.971], [6.582, 6.582, -5.971]], "atoms": ["La 0.00 0.00 0.00 → -0.66 0.74 -0.75", "O 1.41 0.47 1.49 → 0.97 0.24 0.93", "Si 2.24 -2.23 0.00 → 1.18 -1.17 0.05", "O 1.10 -2.15 1.11 → 1.13 -2.21 1.21", "O 2.16 -1.09 -1.10 → 2.24 -1.01 -1.13", "O -0.47 -1.41 -1.49 → -0.11 -1.36 -0.99", "O 3.83 -2.15 0.50 → 4.21 -2.13 0.42", "O 2.16 -3.83 -0.50 → 2.14 -4.18 -0.45", "Hf 1.02 2.50 1.67 → 0.99 2.49 1.55", "Hf 1.00 -0.81 3.08 → 0.92 -0.92 3.02", "O -0.29 2.41 -0.39 → -0.11 2.83 -0.51", "O 0.85 1.24 3.59 → 0.89 1.18 3.35", "O -2.41 0.30 0.39 → -2.60 0.28 0.42", "O -2.33 1.12 -1.91 → -2.60 1.19 -1.91", "O 0.86 1.08 -2.38 → 0.97 1.24 -2.42", "O 3.06 -0.96 2.69 → 2.99 -0.87 2.58", "O 3.07 2.47 1.91 → 2.99 2.35 1.94", "O -1.07 -0.86 2.39 → -1.15 -0.91 2.47", "Si 0.95 2.43 -1.47 → 1.18 2.64 -1.54", "O 2.15 2.42 -0.39 → 2.24 2.49 -0.37", "Si 4.20 -0.84 1.56 → 4.21 -0.91 1.49", "Si 0.85 -4.19 -1.56 → 0.91 -4.20 -1.49", "Hf -2.43 2.43 0.00 → -2.68 2.62 0.06", "Hf -2.50 -1.02 -1.67 → -2.68 -1.14 -1.55", "O 2.97 -4.27 1.89 → 2.97 -4.20 1.87", "O 4.28 -2.96 -1.89 → 4.31 -2.99 -1.97", "Hf 0.83 -4.25 1.62 → 0.90 -4.25 1.51", "Hf 4.26 -0.82 -1.62 → 4.25 -0.90 -1.51", "Hf 4.34 -4.33 0.00 → 4.20 -4.20 -0.02", "Si -2.43 -0.94 1.47 → -2.45 -0.94 1.51", "O -1.23 -0.84 -3.58 → -1.18 -0.82 -3.25", "O -1.11 2.34 1.91 → -1.18 2.29 1.76", "O 4.21 0.27 0.41 → 4.21 0.30 0.42", "O 0.98 -3.06 -2.69 → 0.92 -3.02 -2.62", "Hf 0.81 -0.99 -3.08 → 0.99 -1.01 -3.04", "O -0.26 -4.20 -0.41 → -0.30 -4.18 -0.41", "O -2.41 -2.14 0.39 → -2.49 -2.14 0.40"]}, "run_times": ["r²SCAN single point, in the DFT code, 2 runs (97 atoms): 10 to 14 s each on 16 vCPUs (AMD EPYC).", "HSE06 single point, in the DFT code, 2 runs (97 atoms): 54 to 59 s each on 16 vCPUs (AMD EPYC).", "RPA+ single point on r²SCAN's orbitals, in the DFT code, 2 runs (97 atoms): 1,910 to 2,025 s each on 32 vCPUs (AMD EPYC).", "RPA+ single point on HSE06's orbitals, in the DFT code, 2 runs (97 atoms): 2,029 to 2,608 s each on 32 vCPUs (AMD EPYC)."]}